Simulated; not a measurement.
{"material": "amorphous Ge₉Se₈₃S₈", "family": "infrared chalcogenide glasses", "design": {"base": "Se", "second": "S", "second_percent": 8, "third": "Ge", "third_percent": 9, "fourth": null, "fourth_percent": 0}, "nominal_atomic_percent": {"Ge": 9.0, "S": 8.0, "Se": 83.0}, "method": "One cell of this glass, which learned potentials quenched from the melt and DFT then relaxed. One cell's values scatter about the glass's. The melts were cooled under a load, which was chosen to bring six trial glasses near their measured densities. So fast a quench leaves more disorder than a real glass has, and the composition may really crystallise or unmix. VASP then calculated the cells in r²SCAN+rVV10 at one k-point, without spin. A learned potential proposes how the ions follow a strain or a field, and directions in which it slides are pinned. That can leave one cell's modulus a fifth too high. The moduli are Voigt's averages, an upper bound. Neighbours are counted within 0.4 Å of the sum of their covalent radii but not across four-membered rings, and their means are over the atoms. The mean bond length averages each kind of bond's median. The formation energy is from the elements' crystals and molecules, with no correction. The electrons' responses are plain r²SCAN's. The spectrum is of independent electrons on a finer mesh, with the empty bands raised by HSE06's shift. Tauc's line is fitted where α is 100,000 to 400,000 per cm. The index is at 1550 nm, from that spectrum alone. The index leaves out the defects' absorption, below the Tauc gap or under 0.25 eV in r²SCAN. A nearly gapless cell's index can be a fifth from the others'.", "check_against_measurements": {"summary": "Against measurements on chalcogenide films and glasses, this method's mean error, and its root-mean-square error in a change, were: density 3% low and 4% (32 cases, and 1 with no value); Young's modulus 14% low and 20% (32 cases); index 7% high and 11% (18 cases); dielectric constant κ 4% high and 24% (8 cases, and 2 with no value); Tauc gap 22% low and 29% (27 cases). Over amorphous materials of all sorts, they were 1% high and 2% for 50 bond lengths, and 1% high and 13% for 53 coordination numbers. Between like materials the Tauc gap did no better than predicting no change. There were too few cases to judge dielectric constant κ. No formation energy or thermal conductivity was compared.", "properties": {"density": {"bar": "met", "least_change_taken_as_resolved": "10%"}, "Young's modulus": {"bar": "missed, with an error in a change of 20%, against a bar of 13% and 44% for predicting no change", "least_change_taken_as_resolved": "22%"}, "refractive index": {"bar": "missed, with an error in a change of 11%, against a bar of 3.5% and 22% for predicting no change", "least_change_taken_as_resolved": "13%"}, "mean bond length": {"bar": "missed, with an error in a change of 2.7% among films, against a bar of 2% and 22% for predicting no change", "least_change_taken_as_resolved": "4%"}, "mean coordination number": {"bar": "missed, with an error in a change of 13% (15% among films), against a bar of 10% and 69% for predicting no change", "least_change_taken_as_resolved": "17%"}}, "failed": {"Tauc gap, between like materials": "an error in a change of 29%, against a bar of 9% and 24% for predicting no change"}}, "atoms_in_the_cell": {"Ge": 9, "S": 8, "Se": 83}, "density_g_per_cm3": 3.961, "youngs_modulus_gpa": 11.455, "mean_coordination": 2.18, "mean_bond_length_angstrom": 2.341, "formation_energy_ev_per_atom": 0.003, "static_dielectric_constant": 7.059, "refractive_index": 2.452, "bulk_modulus_gpa": 9.978, "shear_modulus_gpa": 4.377, "electronic_dielectric_constant": 6.085, "hse06_gap_between_levels_at_gamma_ev": 2.034, "failures": [], "structure_from_the_learned_potential": {"cubic_cell_side_angstrom": 14.463, "positions_angstrom": {"Ge": [[2.589, 7.086, 1.471], [11.003, 13.702, 6.534], [3.52, 4.409, 13.853], [6.171, 11.274, 13.535], [8.173, 5.638, 2.28], [7.494, 8.511, 0.557], [12.418, 2.614, 1.038], [9.614, 3.109, 0.015], [11.881, 11.377, 8.149]], "S": [[9.961, 11.793, 7.07], [6.83, 10.578, 1.079], [10.397, 2.658, 2.069], [3.495, 8.969, 2.28], [5.049, 3.948, 12.285], [1.177, 4.668, 5.549], [2.968, 5.203, 2.67], [3.425, 12.331, 1.018]], "Se": [[13.976, 0.749, 11.834], [4.497, 4.079, 1.553], [14.062, 5.651, 0.46], [9.491, 9.337, 9.794], [8.11, 3.066, 9.912], [12.782, 13.575, 8.098], [11.693, 3.422, 13.37], [6.821, 1.621, 0.93], [1.595, 3.041, 13.417], [6.644, 3.499, 8.188], [3.558, 7.916, 8.582], [1.932, 0.106, 5.17], [4.847, 1.76, 12.484], [1.606, 13.408, 0.701], [14.143, 3.83, 2.026], [2.088, 9.089, 11.131], [2.642, 4.596, 9.808], [6.42, 7.237, 2.208], [2.261, 1.69, 6.903], [5.267, 0.084, 9.261], [4.699, 12.733, 7.906], [4.904, 9.376, 5.725], [11.75, 10.31, 3.317], [10.248, 8.421, 6.107], [10.121, 5.935, 11.237], [0.013, 6.436, 5.994], [10.992, 14.298, 0.192], [7.641, 3.938, 3.834], [10.243, 7.178, 9.254], [11.479, 3.926, 8.04], [0.254, 7.409, 1.827], [7.1, 8.11, 12.712], [5.195, 9.471, 12.343], [14.213, 9.104, 10.876], [10.426, 12.253, 3.308], [7.972, 5.009, 11.255], [5.042, 13.154, 5.622], [1.965, 12.703, 10.449], [7.673, 11.972, 10.263], [8.287, 1.377, 13.538], [0.337, 2.967, 6.807], [9.841, 8.068, 0.493], [0.726, 5.846, 9.39], [6.767, 14.033, 1.973], [13.555, 5.489, 10.991], [2.588, 1.459, 11.912], [7.584, 14.161, 9.502], [1.071, 11.137, 4.311], [10.975, 10.84, 13.753], [11.375, 12.986, 12.795], [13.103, 10.092, 14.29], [14.197, 12.953, 11.153], [12.746, 6.483, 4.372], [6.313, 5.265, 5.281], [11.883, 13.759, 4.325], [10.754, 6.148, 5.596], [14.052, 2.071, 9.921], [6.99, 9.676, 6.684], [7.308, 12.66, 5.077], [4.195, 7.237, 6.375], [0.719, 9.918, 7.746], [4.81, 13.17, 13.907], [13.499, 11.046, 1.96], [8.036, 4.852, 0.062], [2.22, 1.133, 1.611], [13.485, 7.461, 12.38], [10.129, 7.024, 2.583], [3.475, 0.545, 3.436], [13.139, 0.364, 1.082], [11.084, 2.639, 6.036], [1.71, 11.701, 6.507], [4.336, 6.312, 10.024], [7.576, 5.489, 7.194], [2.141, 9.028, 4.063], [11.647, 2.362, 9.684], [9.497, 1.106, 6.79], [2.591, 11.177, 12.119], [8.382, 8.975, 4.852], [8.133, 12.136, 12.555], [3.196, 6.744, 13.679], [11.394, 10.589, 10.352], [13.064, 9.784, 6.81], [7.98, 0.147, 3.994]]}}, "structure_relaxed_by_dft": {"cubic_cell_side_angstrom": 14.627, "positions_angstrom": {"Ge": [[2.491, 7.152, 1.492], [10.951, 13.866, 6.606], [3.642, 4.474, 14.031], [6.226, 11.38, 13.58], [8.316, 5.806, 2.328], [7.503, 8.628, 0.556], [12.512, 2.667, 1.0], [9.641, 3.164, 0.104], [11.876, 11.493, 8.148]], "S": [[9.931, 11.923, 7.104], [6.777, 10.693, 1.018], [10.524, 2.737, 2.119], [3.402, 9.025, 2.366], [5.257, 4.203, 12.467], [1.279, 4.953, 5.884], [2.86, 5.238, 2.656], [3.44, 12.328, 0.865]], "Se": [[14.278, 0.617, 11.906], [4.513, 4.203, 1.622], [14.296, 5.662, 0.337], [9.552, 9.476, 9.947], [8.609, 3.226, 9.866], [12.8, 13.688, 8.101], [11.685, 3.461, 13.536], [6.64, 1.643, 0.882], [1.905, 2.843, 13.585], [6.83, 3.913, 8.583], [3.417, 8.011, 8.556], [1.882, 0.118, 5.306], [5.148, 2.006, 12.257], [1.687, 13.566, 0.716], [14.433, 3.783, 1.792], [2.046, 9.151, 11.245], [2.748, 4.828, 10.189], [6.517, 7.377, 2.299], [2.338, 1.756, 6.936], [5.205, 14.478, 9.449], [4.974, 12.573, 8.12], [4.972, 9.329, 5.687], [11.809, 10.504, 3.358], [10.321, 8.289, 6.221], [10.45, 6.119, 11.483], [14.483, 6.543, 6.196], [11.095, 14.433, 0.204], [7.91, 4.091, 3.913], [10.275, 7.291, 9.461], [11.868, 3.887, 8.006], [0.132, 7.407, 1.819], [7.139, 8.126, 12.887], [5.321, 9.559, 12.36], [14.32, 9.249, 11.04], [10.392, 12.385, 3.322], [8.518, 4.797, 11.638], [5.031, 13.126, 5.851], [1.951, 12.718, 10.395], [8.03, 12.334, 10.436], [8.299, 1.413, 13.823], [0.471, 3.121, 6.995], [9.862, 8.207, 0.41], [0.775, 5.937, 9.553], [6.618, 14.285, 2.028], [13.716, 5.633, 11.077], [2.891, 1.708, 11.744], [7.564, 14.512, 9.811], [0.976, 11.145, 4.467], [11.198, 11.024, 13.811], [11.523, 13.207, 12.916], [13.288, 10.285, 14.493], [14.367, 13.013, 11.117], [12.838, 6.312, 4.466], [6.485, 5.313, 5.349], [11.725, 14.001, 4.341], [10.828, 6.021, 5.642], [14.509, 1.994, 10.051], [7.082, 9.723, 6.577], [7.286, 12.81, 5.087], [4.155, 7.25, 6.415], [0.509, 10.023, 7.947], [4.79, 13.234, 13.919], [13.571, 11.253, 2.019], [8.078, 4.927, 0.144], [2.501, 1.02, 1.665], [13.583, 7.606, 12.516], [10.273, 7.203, 2.495], [3.533, 0.349, 3.629], [13.228, 0.403, 1.064], [11.347, 2.48, 6.131], [1.669, 11.671, 6.62], [4.381, 6.631, 10.124], [7.681, 5.738, 7.292], [2.03, 9.029, 4.131], [12.141, 2.538, 9.833], [9.566, 1.172, 6.955], [2.638, 11.269, 12.108], [8.586, 9.032, 4.856], [8.244, 12.311, 12.774], [3.122, 6.792, 13.864], [11.492, 10.72, 10.383], [13.084, 9.843, 6.879], [7.795, 0.215, 4.082]]}}, "run_times": ["melt and quench on a learned NEP in LAMMPS, and an anneal on PET-MAD-S 1.6, 6 runs (100 atoms): 1,056 to 1,418 s each on 4 vCPUs (AMD EPYC).", "r²SCAN+rVV10 relaxation in VASP, 6 runs (100 atoms): 509 to 3,985 s each on 16 vCPUs (AMD EPYC).", "r²SCAN response to a field in VASP, 4 runs (100 atoms): 1,487 to 2,286 s each on 16 vCPUs (AMD EPYC, Intel Xeon).", "r²SCAN+rVV10 force constants in VASP, 4 runs (100 atoms): 617 to 950 s each on 16 vCPUs (AMD EPYC, Intel Xeon).", "r²SCAN+rVV10 elastic constants in VASP, 6 runs (100 atoms): 928 to 2,068 s each on 16 vCPUs (AMD EPYC, Intel Xeon).", "HSE06 levels in VASP, 4 runs (100 atoms): 183 to 237 s each on 16 vCPUs (Intel Xeon).", "r²SCAN optical spectrum in VASP, 4 runs (100 atoms): 468 to 671 s each on 16 vCPUs (AMD EPYC, Intel Xeon)."]}